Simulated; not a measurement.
{"formula": "ZrCoP", "space_group": "Pnma", "property": "phonon spectrum", "method": {"name": "harmonic phonons by finite displacements in r²SCAN", "program": "The DFT code for the forces and phonopy 4.13 for the interpolation, with our own scripts for the force constants and sums", "known_error": "In our tests on crystals that r²SCAN makes metals without moments, the entropy at 298 K was typically 2% from the measured one and at worst 13% too low (13 crystals), the highest optical frequency at Γ, without any longitudinal shift, typically 4% and at worst 14% (14), and the zone's boundary wasn't tested."}, "notes": ["The force constants are from frozen waves at 9 distinct wavevectors, on a superlattice that is at least 14 Å across.", "The electrons are smeared by 0.15 eV, which weakens any anomaly that comes from the Fermi surface.", "The sums over the modes are given whether or not the crystal survives to each temperature, and leave out anharmonicity, thermal expansion and the electrons' part.", "The k-points can move a metal's low modes far: in our tests a denser mesh raised one by half in one metal, and made a large imaginary one real in another.", "An instability that the Fermi surface causes between the calculated wavevectors could be missed, as could a weak one to a uniform strain.", "The Debye temperature is that of a Debye spectrum with the same mean frequency, and can lie far from the usual one, which rests on the sound waves.", "The dispersion's lines are in the reciprocal axes of the conventional cell, and run from Γ up to the wave that doubles the primitive cell. A point with * is interpolated, which is least sure for the lowest branches, and can make a real mode imaginary.", "Wavevectors q are in the reciprocal axes of the conventional cell."], "caution": "Some of these results are doubtful; see the notes after them.", "values": {"has_imaginary_modes": false, "highest_frequency_cm-1": 417, "optical_frequencies_at_gamma_cm-1": [133, 142, 145, 158, 170, 170, 184, 189, 195, 199, 201, 203, 203, 204, 207, 208, 213, 227, 232, 241, 244, 300, 309, 309, 344, 377, 381, 384, 385, 386, 389, 399, 401], "frequencies_at_zone_boundary_cm-1": {"q = (0, 0, 1/2)": [91, 91, 96, 96, 143, 143, 162, 162, 174, 174, 184, 184, 200, 200, 201, 201, 204, 204, 211, 211, 229, 229, 250, 250, 304, 304, 328, 328, 377, 377, 385, 385, 394, 394, 397, 397], "q = (1/2, 0, 0)": [99, 99, 107, 107, 148, 148, 160, 160, 176, 176, 181, 181, 184, 184, 206, 206, 207, 207, 211, 211, 235, 235, 243, 243, 304, 304, 326, 326, 382, 382, 385, 385, 391, 391, 394, 394], "q = (1/2, 0, 1/2)": [124, 124, 127, 127, 128, 128, 151, 151, 160, 160, 197, 197, 198, 198, 204, 204, 208, 208, 214, 214, 228, 228, 239, 239, 312, 312, 319, 319, 384, 384, 386, 386, 391, 391, 393, 393], "q = (0, 1/2, 0)": [126, 126, 147, 147, 170, 170, 170, 170, 180, 180, 197, 197, 199, 199, 206, 206, 215, 215, 220, 220, 233, 233, 239, 239, 305, 305, 322, 322, 371, 371, 394, 394, 403, 403, 417, 417], "q = (1/2, 1/2, 1/2)": [138, 138, 138, 138, 174, 174, 174, 174, 185, 185, 185, 185, 199, 199, 199, 199, 217, 217, 217, 217, 236, 236, 236, 236, 310, 310, 310, 310, 386, 386, 386, 386, 410, 410, 410, 410], "q = (0, 1/2, 1/2)": [141, 141, 147, 147, 155, 155, 180, 180, 180, 180, 193, 193, 196, 196, 197, 197, 217, 217, 220, 220, 236, 236, 242, 242, 310, 310, 318, 318, 371, 371, 393, 393, 405, 405, 416, 416], "q = (1/2, 1/2, 0)": [143, 143, 143, 143, 170, 170, 170, 170, 180, 180, 180, 180, 202, 202, 202, 202, 211, 211, 211, 211, 242, 242, 242, 242, 312, 312, 312, 312, 385, 385, 385, 385, 409, 409, 409, 409]}, "dispersion_cm-1": {"(ζ, 0, 0)": {"ζ = 0": [0, 0, 0, 133, 142, 145, 158, 170, 170, 184, 189, 195, 199, 201, 203, 203, 204, 207, 208, 213, 227, 232, 241, 244, 300, 309, 309, 344, 377, 381, 384, 385, 386, 389, 399, 401], "ζ = 1/4*": [54, 58, 90, 126, 136, 145, 161, 164, 171, 182, 183, 190, 193, 195, 201, 204, 206, 209, 210, 222, 229, 236, 238, 241, 305, 307, 311, 339, 378, 381, 384, 386, 386, 390, 397, 398], "ζ = 1/2": [99, 99, 107, 107, 148, 148, 160, 160, 176, 176, 181, 181, 184, 184, 206, 206, 207, 207, 211, 211, 235, 235, 243, 243, 304, 304, 326, 326, 382, 382, 385, 385, 391, 391, 394, 394]}, "(0, ζ, 0)": {"ζ = 0": [0, 0, 0, 133, 142, 145, 158, 170, 170, 184, 189, 195, 199, 201, 203, 203, 204, 207, 208, 213, 227, 232, 241, 244, 300, 309, 309, 344, 377, 381, 384, 385, 386, 389, 399, 401], "ζ = 1/4*": [92, 98, 137, 144, 152, 153, 157, 157, 180, 180, 183, 195, 198, 198, 205, 206, 213, 216, 220, 223, 227, 232, 234, 235, 307, 311, 312, 323, 376, 381, 388, 392, 397, 403, 404, 405], "ζ = 1/2": [126, 126, 147, 147, 170, 170, 170, 170, 180, 180, 197, 197, 199, 199, 206, 206, 215, 215, 220, 220, 233, 233, 239, 239, 305, 305, 322, 322, 371, 371, 394, 394, 403, 403, 417, 417]}, "(0, 0, ζ)": {"ζ = 0": [0, 0, 0, 133, 142, 145, 158, 170, 170, 184, 189, 195, 199, 201, 203, 203, 204, 207, 208, 213, 227, 232, 241, 244, 300, 309, 309, 344, 377, 381, 384, 385, 386, 389, 399, 401], "ζ = 1/4*": [47, 50, 77, 129, 131, 146, 161, 168, 170, 187, 190, 191, 194, 197, 202, 204, 204, 207, 209, 211, 228, 231, 246, 247, 301, 305, 317, 339, 377, 379, 382, 388, 388, 391, 398, 400], "ζ = 1/2": [91, 91, 96, 96, 143, 143, 162, 162, 174, 174, 184, 184, 200, 200, 201, 201, 204, 204, 211, 211, 229, 229, 250, 250, 304, 304, 328, 328, 377, 377, 385, 385, 394, 394, 397, 397]}}, "density_of_states": {"bin_width_cm-1": 25, "percent_of_modes": [0, 0, 1, 1, 3, 8, 10, 15, 17, 11, 0, 0, 10, 1, 1, 15, 7]}, "mean_frequency_cm-1": 246, "mean_frequency_by_element_cm-1": {"Zr": 197, "Co": 204, "P": 336}, "debye_temperature_of_the_mean_frequency_K": 471, "widest_gap_cm-1": 50, "branch_groups": [{"branches": 24, "range_cm-1": [0, 250], "kinetic_energy_percent": {"Co": 46, "Zr": 45}}, {"branches": 4, "range_cm-1": [300, 344], "kinetic_energy_percent": {"P": 76, "Co": 12, "Zr": 12}}, {"branches": 8, "range_cm-1": [370, 417], "kinetic_energy_percent": {"P": 88}}], "zero_point_energy_meV_per_atom": 45.7, "vibrational_free_energy_meV_per_atom": {"50 K": 46, "100 K": 44, "200 K": 33, "298 K": 12, "600 K": -91, "1000 K": -287}, "vibrational_entropy_J_per_K_mol_atoms": {"50 K": 0.9, "100 K": 5.4, "200 K": 15.9, "298 K": 24.2, "600 K": 40.4, "1000 K": 52.9}, "isochoric_heat_capacity_J_per_K_mol_atoms": {"50 K": 2.9, "100 K": 10.8, "200 K": 19.1, "298 K": 22.0, "600 K": 24.1, "1000 K": 24.6}, "isochoric_specific_heat_at_298_K_J_per_g_K": 0.364, "mean_on_site_force_constant_N_per_m": {"Zr": 231, "Co": 155, "P": 219}, "rms_displacement_along_one_axis_at_298_K_Å": {"Zr": 0.055, "Co": 0.064, "P": 0.061}, "rms_displacement_along_one_axis_at_0_K_Å": {"Zr": 0.032, "Co": 0.039, "P": 0.043}, "rms_displacement_by_axis_at_298_K_Å": {"Zr": {"a": 0.054, "b": 0.058, "c": 0.054}, "Co": {"a": 0.063, "b": 0.061, "c": 0.067}, "P": {"a": 0.059, "b": 0.056, "c": 0.068}}}, "structure": {"cell": {"a": 6.317, "b": 3.685, "c": 7.109}, "sites": [["Zr", "4c", 0.0174, 0.25, 0.1843], ["Co", "4c", 0.137, 0.25, 0.5605], ["P", "4c", 0.276, 0.25, 0.8889]], "relaxed_in": "r²SCAN", "starting_structure": "a calculated one from the Materials Project"}, "ground_state": {"method": "r²SCAN", "program": "dft", "energy_above_hull_meV_per_atom": 0, "magnetic_order": "none"}, "notes_on_the_results": {"notes": ["The zone's boundary is listed only where a wave doubles the cell. The softest mode there has 46% of its kinetic energy on Zr, 40% on Co and 14% on P, and moves the atoms mostly along a. Co moves furthest.", "It's calculated as a metal, without LO–TO splitting, so if the real crystal has a gap, the top of each band of modes may be too low."]}, "run_times": {"this_property": ["r²SCAN single point (12 atoms, 512 k-points): 42 s on 4 vCPUs (Intel Xeon).", "r²SCAN single point, 68 runs: from 28 s (12 atoms, 512 k-points) to 5.4 min (48 atoms, 128 k-points) on 16 vCPUs (Intel Xeon), summing to 2.2 h.", "phonopy, phonon spectrum and thermal properties from given force constants (12 atoms): 1 s on 4 vCPUs (AMD EPYC).", "phonopy, phonon density of states from given force constants (12 atoms): 2 s on 4 vCPUs (Intel Xeon).", "phonopy, phonon dispersion from given force constants (12 atoms): 1 s on 4 vCPUs (AMD EPYC).", "Together these used 35 vCPU-hours."]}}